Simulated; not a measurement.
{"formula": "RbCdFeBr5", "space_group": "C2/c", "property": "orbital make-up of the electronic states", "method": {"name": "r²SCAN+U+rVV10 (U = 2.5 eV on Fe), with Löwdin's projections of the states", "program": "our DFT code", "known_error": "In our tests on eleven compounds of Cr to Ni, VASP's U, which acts on other orbitals than our DFT code's, gave the d states 1 to 9 points more of the valence edge, in one made the lowest empty state another band's, and moved the d states' centre up by up to 0.4 eV and the anion's p down by up to 0.6 in the five where those were compared, while another choice of orbitals often changes a share by 10 to 60% of itself."}, "notes": ["Our DFT code projects the states on free atoms' orbitals, made orthogonal by Löwdin's method, and our own script averages over energy, so counts and shares are approximate.", "A shell's centre is the mean energy of the middle 80% of its filled states, over all its element's atoms, and its marks are the means around their 10% and 90% points. Its count includes its share of the bonds, so a formally empty shell has one too.", "In our tests against measurement (in arXiv:1505.05245 and arXiv:2007.11150), r²SCAN put the d states of Zn and Cd 1.6 to 3.2 eV too high.", "Energies are from the valence-band top, and states are counted down to −12 eV, or −17 for Rb 4p, Cd 4d and Br 4p. A shell may have gaps between its marks, so its centre is a mean and needn't be a level. Weight in a distant band can pull a mark far out, and the centre too.", "The U lowers the filled states of the shell that it acts on and raises the empty ones, so these figures depend on its size.", "The shares of the highest filled and the lowest empty state are means over any states that are degenerate with them. Those within 0.3 eV can differ, since a flatter band nearby can outweigh that state.", "The rest of the states lies in shells that aren't named, such as most elements' outer s, or in no orbital, as between the atoms. At the lowest empty state it is so large that the named shells are a poor description. Most metals' empty p shells aren't projected on, so their neighbours' counts and shares take in part of that weight.", "These states are calculated without spin–orbit coupling, which would split Br 4p and Rb 4p.", "The remaining notes are on the crystal's structure and ground state.", "In our tests on five chlorides and bromides, the gap in r²SCAN with a U was up to 1.5 eV too narrow.", "r²SCAN+U+rVV10 can choose the wrong magnetic order, or give one to a crystal that really has none."], "caution": "The crystal's structure or ground state is in some doubt; see the notes after the results.", "structure": {"cell": {"a": 9.199, "b": 12.371, "c": 9.744, "beta": 111.22}, "sites": [["Rb", "4e", 0, 0.3543, 0.25], ["Cd", "4a", 0, 0, 0], ["Fe", "4e", 0, 0.6848, 0.25], ["Br", "4e", 0, 0.0827, 0.25], ["Br", "8f", 0.1195, 0.204, 0.6102], ["Br", "8f", 0.1846, 0.4244, 0.951]], "relaxed_in": "r²SCAN+U+rVV10 (U = 2.5 eV on Fe)", "starting_structure": "a calculated one from the Alexandria database"}, "values": {"filled_shells": {"Rb 4p": {"electrons_per_atom": 6.0, "centre_eV": -9.56, "lower_mark_eV": -9.6, "upper_mark_eV": -9.5}, "Cd 4d": {"electrons_per_atom": 10.0, "centre_eV": -7.66, "lower_mark_eV": -7.9, "upper_mark_eV": -7.5}, "Fe 3d": {"electrons_per_atom": 6.2, "centre_eV": -3.67, "lower_mark_eV": -5.0, "upper_mark_eV": -0.5}, "Br 4p": {"electrons_per_atom": 5.6, "centre_eV": -1.88, "lower_mark_eV": -3.7, "upper_mark_eV": -0.9}}, "shares_within_0.3_eV_of_the_valence_band_top_percent": {"Fe 3d": 66, "Br 4p": 32, "the rest": 2}, "shares_within_0.3_eV_of_the_conduction_band_bottom_percent": {"Fe 3d": 76, "Br 4p": 7, "the rest": 17}, "shares_of_the_highest_filled_state_percent": {"Fe 3d": 62, "Br 4p": 36, "Cd 4d": 1, "the rest": 1}, "shares_of_the_lowest_empty_state_percent": {"Br 4p": 14, "Fe 3d": 8, "the rest": 79}}, "ground_state": {"method": "r²SCAN+U+rVV10", "program": "our DFT code", "energy_above_hull_meV_per_atom": 58, "magnetic_order": "antiferromagnetic"}, "notes_on_the_results": {"notes": ["The highest energy at which Rb 4p holds most of the states is −9.53 eV, and the next band begins 1.40 eV above that.", "The remaining notes are on the crystal's structure and ground state.", "The electrons with a U may settle in several states, and this is the lowest that a search found in this cell."]}, "run_times": {"this_property": ["Our DFT code, r²SCAN+U+rVV10 single point with density of states (32 atoms, 3×3×3 k-mesh, 210-point k-mesh for the density of states, spin-polarised): 1.8 min on 16 vCPUs (AMD EPYC)."]}}